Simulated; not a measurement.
{"material": "amorphous B₇₀N₃₀ at 3.190 g/cm³", "nominal_atomic_percent": {"B": 70.0, "N": 30.0}, "how_its_cells_were_made": "Learned potentials (NEPs) cooled 6 melts of about 100 atoms (starting temperature 4500 to 4900 K) at 10 to 160 K/ps, at the stated density. Of several coolings of each, the amorphous one of lowest energy was annealed by the learned potential PET-MAD. The amorphous ones were 6 from NEP89. VASP, in r²SCAN+rVV10 without spin, then relaxed each glass's atoms at 0 K. Springs hindered gas molecules from forming while it was hot. The density is an input. So fast a quench leaves far more dangling bonds than a real film has, and the composition may really crystallise or unmix.", "cell": "Number 2 of 6. One cell's values scatter about the glass's.", "atoms_in_the_cell": {"B": 70, "N": 30}, "structure": {"method": "A learned potential's quench, last relaxed in r²SCAN+rVV10 by our DFT code.", "cubic_cell_side_angstrom": 8.493, "positions_angstrom": {"B": [[3.73, 2.8, 1.77], [5.82, 2.63, 4.22], [5.67, 2.92, 0.03], [1.56, 1.85, 0.76], [6.83, 3.95, 7.43], [4.74, 7.26, 1.11], [6.26, 2.15, 7.18], [6.48, 2.51, 1.47], [3.92, 0.81, 0.12], [6.89, 2.71, 5.57], [4.51, 5.17, 4.28], [0.73, 4.34, 0.33], [1.75, 7.87, 0.35], [2.78, 3.65, 6.2], [2.38, 1.69, 4.18], [0.84, 2.84, 6.85], [5.3, 1.84, 5.72], [8.47, 0.76, 5.56], [8.1, 2.95, 2.09], [6.33, 1.11, 0.72], [5.65, 4.15, 3.62], [3.19, 4.42, 7.57], [0.06, 2.29, 5.4], [8.27, 4.82, 6.4], [1.31, 3.41, 5.22], [2.85, 5.71, 0.82], [6.26, 8.11, 7.96], [6.55, 4.05, 1.98], [2.34, 5.19, 5.73], [0.28, 8.06, 3.94], [6.22, 8.24, 4.68], [5.78, 7.38, 3.32], [7.7, 2.73, 4.04], [5.26, 2.88, 2.61], [6.44, 5.13, 4.84], [3.74, 2.28, 6.09], [7.38, 4.21, 3.38], [4.76, 5.0, 2.51], [4.13, 3.53, 0.23], [6.9, 5.35, 1.02], [0.57, 5.64, 4.28], [7.24, 6.57, 2.92], [2.43, 6.98, 5.09], [3.0, 0.57, 2.49], [5.86, 6.34, 1.99], [7.07, 0.97, 2.31], [3.1, 7.5, 2.27], [3.7, 7.19, 7.36], [8.32, 0.35, 7.95], [8.47, 6.56, 8.25], [3.3, 4.1, 4.72], [3.05, 2.81, 7.54], [4.46, 6.72, 2.65], [1.65, 6.32, 7.63], [5.03, 1.42, 3.41], [4.51, 2.05, 7.67], [2.04, 0.72, 6.94], [3.81, 6.9, 4.17], [4.68, 5.08, 8.09], [8.05, 8.35, 1.44], [2.76, 5.6, 4.08], [0.06, 7.35, 5.92], [5.15, 7.57, 6.56], [6.43, 6.4, 6.93], [5.44, 6.46, 5.17], [3.74, 0.14, 4.93], [0.79, 1.15, 3.88], [1.95, 3.86, 2.57], [3.45, 4.4, 1.7], [0.89, 6.27, 2.04]], "N": [[1.76, 2.05, 7.74], [0.65, 0.09, 6.69], [8.46, 3.85, 7.59], [1.5, 5.31, 3.11], [0.75, 0.52, 0.71], [8.41, 7.4, 2.56], [6.94, 4.19, 5.91], [7.97, 6.27, 6.79], [2.99, 1.54, 1.38], [7.6, 7.65, 0.14], [2.79, 1.11, 5.67], [6.18, 5.27, 7.96], [7.59, 8.18, 5.08], [8.16, 1.74, 2.99], [0.87, 4.81, 5.44], [4.05, 6.36, 0.11], [6.98, 1.02, 7.8], [2.08, 6.88, 1.42], [5.16, 0.29, 5.57], [6.02, 0.35, 3.24], [2.55, 6.51, 6.5], [2.87, 8.38, 7.94], [7.64, 5.59, 3.92], [8.47, 5.55, 0.88], [2.26, 3.19, 3.98], [0.99, 7.05, 4.76], [0.96, 3.24, 1.44], [5.21, 0.07, 0.55], [3.68, 0.99, 3.67], [1.99, 5.06, 8.25]]}}, "density": {"method": "It's an input.", "g_per_cm3": 3.19}, "pressure": {"method": "The static pressure at that density, in r²SCAN+rVV10 by our DFT code.", "known_error": "It was within 1.5 GPa of VASP's in 19 films. It depends on the quench, and isn't a prediction of a deposited film's stress.", "caution": "Some of these results are doubtful; see the notes after them.", "gpa": 28.2, "notes_on_the_results": {"caution": ["At this density the quenched network is strongly compressed, so the values below aren't those of a film that is free of stress."]}}, "thermal_conductivity": {"method": "Calculated by the harmonic theory of Allen and Feldman, in r²SCAN+rVV10 without spin, by our plane-wave PAW DFT code. That relaxed the cell's atoms again at its volume, to 0.003 eV/Å, and found its force constants by perturbation theory, at 500 eV and the k-point (¼, ¼, ¼). They were interpolated to 4×4×4 wavevectors, with the long-ranged forces of the Born charges. A mode's diffusivity sums its couplings to the others by the heat flux, and we gave that sum's delta function a Gaussian's standard deviation of 2.6 meV, which is four spacings of the lower half of the modes. The modes have Bose–Einstein statistics, and the structure is frozen at every temperature. Anharmonicity, the long free paths of sound waves, any electrons' heat and a film's interfaces are left out.", "known_error": "It failed its check, and can read far too low. For 17 films of silicon nitride, silicon and carbon at room temperature, it gave a median 0.7 of the measured value, and 0.4 to 1.0 for eight in ten. It told them apart no better than one constant does. Hydrogenated silicon came out at a third of the measured value, and a bulk diamond-like carbon at under a tenth. Three carbon films read 0.8 to 1.5 at room temperature, and 0.4 to 0.9 at 100 K.", "cautions": ["Some of these results are doubtful; see the notes after them."], "at_300_k_w_per_m_k": 2.23, "along_x_y_and_z_at_300_k_w_per_m_k": [2.24, 2.35, 2.11], "by_temperature_w_per_m_k": {"100 K": 0.495, "150 K": 0.972, "200 K": 1.45, "250 K": 1.88, "300 K": 2.23, "400 K": 2.75, "500 K": 3.09, "600 K": 3.31}, "notes_on_the_results": {"cautions": ["In this cell, halving or doubling the Gaussian changes the value at 300 K by 16%.", "In this cell, halving or doubling the Gaussian changes the value at 100 K by 47%."]}}, "dielectric_response": {"method": "Perturbation theory in r²SCAN+rVV10 by our DFT code, on a shifted 2×2×2 mesh, with the ions' part from the harmonic modes at Γ. One soft mode can dominate that part in a cell.", "known_error": "These weren't checked against measurements, and defect levels in a quenched cell's gap can inflate them. In 16 cells the electronic constant was a median 7% above that of a method in VASP, and the static one 11%.", "electronic_dielectric_constant": 10.3, "static_dielectric_constant": 14.4, "mean_born_charges_e": {"B": 0.96, "N": -2.24}}, "run_times": ["r²SCAN+rVV10 relaxation, perturbation theory with a field and Allen–Feldman sums in our DFT code (100 atoms): 224 s on 16 vCPUs (AMD EPYC)."]}